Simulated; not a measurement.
{"material": "amorphous SiO₂/largely crystalline HfO₂ with an oxide layer of Sr, at 3.6×10¹⁴ cations/cm²", "family": "thinner and thicker dipole layers between amorphous silica and largely crystalline hafnia", "design": {"dopant": "Sr", "codopant": null, "share": 50, "cations": 4}, "added_cations_1e14_per_cm2": {"Sr": 3.63}, "method": "Learned potentials made this structure. NEP89 quenched the two films, and PET-MAD relaxed them, and then, with every mass set to 25 u, melted the middle of the stack at 5000 K, held it at 3200 K for 4.5 ps, cooled it to 1400 K in 9 ps and then to 100 K, and relaxed it. r²SCAN at 500 eV (PAW, Γ point, dipole correction) then relaxed it for up to 12 steps, towards 0.12 eV/Å. Atoms tagged 0 stayed where the potentials put them, and those tagged 2 moved as one body. The undoped stacks' and crystalline oxides' values were calculated beforehand in the DFT code, with the same PAW files. A threshold shift is the vacuum step of a blank, which is the same stack with a layer of HfO₂, less this stack's. The blank's layer has as many cations as this one. What HSE06 adds to the blank is taken from a blank with eight. No cell was tested for whether bonds still join the silica to the hafnia.", "check_against_measurements": "At this dose the method failed its check. With La, Al and Y, mean shifts from the blank were 0.165 V off, where predicting no shift gives 0.166, though the three came out in the measured order. From the stack with no layer, which wasn't the check's zero, they were 0.05 V off. The measured values were interpolated or scaled from other doses, and the other elements and quantities are unchecked at this one. Measured with Sr alone, in other stacks: the most negative of five caps of unknown dose (Kirsch et al., Applied Physics Letters, 2008), whose shifts were 0.25 to 0.6 V in size (Sivasubramani et al., VLSI Symposium 2007).", "limits": "There is no silicon channel, gate metal or fixed charge, and the layer was put at the interface by hand. The potentials have no explicit long-range electrostatics. PET-MAD's energies favour large dipoles more than r²SCAN's do, so it probably exaggerates differences between layers. The slab's free faces can set its gap. The melt's height is fixed by an assumed volume for each oxide, which the added thickness mostly repeats.", "note": "This is one small glass. Its step scatters from glass to glass by 0.6 to 1.2 V, depending on the layer, so only the mean of many is a prediction. A state's shares are as the DFT code divides it among the atoms, and another division would give other shares.", "zero_of_the_shifts": "The blank only adds HfO₂ to HfO₂, which should shift nothing, yet its vacuum step lies 0.21 ± 0.05 V from that of the stack with no layer, for an unknown cause. So the zero of these shifts is unsure by about that much, and those from the blank were mostly more negative than the measured ones.", "threshold_shift_of_all_cells_V": {"mean": -0.639, "standard_error": 0.076, "cells": 128, "mean_from_the_stack_with_no_layer": -0.425}, "r2SCAN": {"vacuum_step_hafnia_less_silica_eV": -2.167, "slab_gap_eV": 4.007, "highest_filled_state_shares": {"O": 0.95, "Si": 0.04, "Hf": 0.0, "Sr": 0.0}, "lowest_empty_state_shares": {"O": 0.39, "Si": 0.0, "Hf": 0.6, "Sr": 0.0}, "threshold_shift_V": -0.079, "largest_force_left_eV_per_angstrom": 0.094, "dopants": {"Sr": {"effective_coordination_number": 5.56, "oxygen_bond_angstrom": 2.557, "share_of_its_oxygens_on_Si": 0.53, "share_of_its_oxygens_on_Hf": 0.59}}, "Si_O_Si_bridges": 45, "oxygens_on_one_Si": 7, "O_O_bonds": 0}, "structure_from_the_learned_potentials": {"cell_angstrom": [10.5, 10.5, 28.0], "elements": "O O O O Si Si O Si Si Si Si O O Si O O O O Si O O O Si O O O Si Si O Si Si Si Si O O O O Si O O O Si O Si O O O O Si O O O O O O Si Si O Si O O O O O Si O O O O Si O O Hf O O O O O O O O O O O O O O Hf O Hf O Hf O O Hf O O O O O Hf Hf O Hf O O O O O Hf O Hf Hf Hf O Hf O Hf O Hf O O O O O O Hf Hf Hf O Hf O O O Hf Hf Hf O O O O Hf Hf O O O O Sr Sr O Sr Sr", "tags": "11100110101111110100100100100100010101110111101110000011010011101010010111211112112221122211221212112121222222211222121212121112221211212112111211111111", "positions_angstrom": [[9.635, 3.167, 12.233], [9.029, 9.171, 14.747], [8.773, 0.933, 10.939], [1.158, 9.436, 7.348], [10.282, 9.322, 8.154], [6.637, 6.467, 12.683], [3.394, 1.113, 12.269], [3.871, 9.848, 6.662], [0.591, 3.846, 12.551], [7.702, 5.45, 6.613], [3.763, 0.24, 9.489], [3.99, 7.026, 10.828], [1.054, 4.906, 11.378], [9.131, 8.291, 13.379], [3.702, 9.018, 12.686], [1.727, 2.748, 10.162], [6.388, 6.367, 6.414], [1.75, 0.553, 16.174], [8.786, 3.986, 9.006], [4.925, 8.612, 6.492], [10.29, 4.448, 9.246], [4.45, 1.598, 8.983], [5.206, 7.167, 7.175], [10.357, 9.556, 9.744], [5.641, 7.363, 8.74], [8.546, 9.056, 5.574], [3.759, 7.421, 12.372], [4.771, 2.083, 7.47], [7.656, 3.997, 5.879], [1.273, 4.27, 9.873], [1.164, 9.407, 5.736], [3.706, 4.853, 8.07], [9.131, 0.048, 5.977], [4.8, 4.984, 9.3], [3.899, 6.18, 7.134], [7.991, 3.422, 10.302], [9.299, 10.493, 7.606], [8.402, 2.413, 11.511], [5.662, 0.143, 13.012], [1.735, 6.163, 15.417], [9.624, 7.906, 7.693], [9.996, 10.351, 11.115], [2.402, 6.85, 13.022], [6.251, 1.509, 13.67], [4.814, 10.072, 10.549], [0.422, 7.996, 5.328], [2.364, 0.44, 10.182], [6.457, 6.208, 11.078], [5.262, 6.39, 9.986], [3.931, 3.467, 7.238], [6.352, 2.299, 7.338], [4.395, 0.877, 6.427], [0.125, 0.099, 5.27], [2.744, 9.601, 5.477], [5.081, 6.883, 13.186], [1.987, 1.562, 11.382], [9.46, 7.758, 6.058], [0.652, 0.694, 11.824], [7.792, 2.586, 6.684], [8.871, 6.288, 5.837], [7.195, 2.264, 12.592], [7.703, 7.677, 12.926], [10.22, 7.068, 13.72], [8.246, 1.367, 5.695], [4.386, 10.368, 12.07], [8.867, 2.793, 7.895], [1.762, 2.725, 12.639], [2.251, 5.004, 8.769], [7.91, 5.144, 8.219], [1.316, 7.163, 14.209], [3.472, 9.816, 8.25], [9.619, 9.174, 12.149], [3.966, 4.125, 18.418], [4.264, 3.862, 16.468], [1.522, 9.506, 22.727], [0.445, 2.092, 18.53], [7.003, 3.954, 16.366], [5.089, 2.422, 14.371], [5.793, 9.126, 18.574], [6.764, 6.008, 22.73], [4.247, 0.959, 17.069], [6.885, 0.751, 17.57], [1.836, 7.755, 20.91], [9.579, 9.511, 22.677], [9.576, 6.015, 22.684], [1.484, 8.71, 14.704], [5.7, 2.91, 18.49], [5.616, 0.758, 22.298], [4.366, 4.265, 20.717], [8.208, 6.011, 21.208], [5.885, 8.643, 15.56], [4.764, 7.46, 18.638], [4.366, 0.758, 20.712], [7.092, 4.26, 20.914], [5.807, 2.319, 16.345], [7.091, 0.759, 20.914], [3.198, 6.032, 19.083], [4.322, 6.018, 22.675], [8.148, 7.894, 17.002], [3.585, 7.549, 17.042], [5.62, 4.259, 22.302], [5.197, 0.479, 18.76], [7.09, 7.76, 20.916], [7.38, 4.296, 18.308], [1.839, 0.758, 20.91], [9.618, 0.759, 20.724], [9.578, 2.509, 22.679], [6.765, 9.51, 22.73], [1.837, 4.262, 20.904], [2.954, 9.507, 21.194], [4.323, 9.51, 22.667], [2.057, 0.798, 18.166], [0.255, 9.648, 16.115], [0.374, 0.757, 22.305], [9.618, 4.262, 20.725], [5.616, 7.759, 22.302], [1.867, 4.388, 17.609], [0.374, 4.258, 22.306], [9.302, 4.402, 17.396], [0.372, 7.756, 22.308], [3.234, 9.844, 19.025], [1.52, 6.004, 22.728], [8.185, 6.034, 19.132], [1.521, 2.511, 22.721], [6.978, 1.018, 15.047], [5.644, 5.68, 18.206], [7.408, 9.591, 16.205], [2.957, 6.009, 21.197], [8.206, 9.51, 21.206], [4.324, 2.51, 22.666], [9.234, 0.803, 18.505], [6.765, 2.509, 22.726], [3.084, 2.405, 19.098], [9.23, 0.381, 16.562], [8.208, 2.509, 21.204], [9.363, 7.629, 18.538], [2.955, 2.511, 21.192], [8.541, 9.486, 19.139], [8.364, 2.627, 19.117], [9.619, 7.756, 20.724], [0.471, 10.046, 18.241], [1.832, 6.476, 17.404], [0.133, 4.114, 18.742], [4.366, 7.758, 20.714], [0.329, 7.832, 17.027], [0.412, 6.163, 18.872], [0.52, 4.366, 14.046], [3.756, 9.605, 15.308], [5.485, 6.01, 15.574], [7.023, 5.328, 13.71], [2.425, 3.132, 14.995], [8.992, 4.946, 15.014]]}, "structure_after_r2SCAN": {"cell_angstrom": [10.5, 10.5, 28.0], "elements": "O O O O Si Si O Si Si Si Si O O Si O O O O Si O O O Si O O O Si Si O Si Si Si Si O O O O Si O O O Si O Si O O O O Si O O O O O O Si Si O Si O O O O O Si O O O O Si O O Hf O O O O O O O O O O O O O O Hf O Hf O Hf O O Hf O O O O O Hf Hf O Hf O O O O O Hf O Hf Hf Hf O Hf O Hf O Hf O O O O O O Hf Hf Hf O Hf O O O Hf Hf Hf O O O O Hf Hf O O O O Sr Sr O Sr Sr", "tags": "11100110101111110100100100100100010101110111101110000011010011101010010111211112112221122211221212112121222222211222121212121112221211212112111211111111", "positions_angstrom": [[9.661, 3.258, 12.309], [9.073, 9.378, 14.76], [8.835, 1.022, 10.961], [1.158, 9.436, 7.348], [10.282, 9.322, 8.154], [6.655, 6.545, 12.695], [3.453, 1.18, 12.265], [3.871, 9.848, 6.662], [0.657, 3.899, 12.557], [7.702, 5.45, 6.613], [3.792, 0.231, 9.492], [4.001, 7.067, 10.844], [1.108, 4.924, 11.357], [9.121, 8.429, 13.43], [3.788, 9.098, 12.694], [1.726, 2.734, 10.16], [6.388, 6.367, 6.414], [1.896, 0.829, 16.132], [8.786, 3.986, 9.006], [4.925, 8.612, 6.492], [10.292, 4.436, 9.252], [4.45, 1.598, 8.983], [5.206, 7.167, 7.175], [10.364, 9.592, 9.744], [5.641, 7.363, 8.74], [8.546, 9.056, 5.574], [3.782, 7.502, 12.378], [4.771, 2.083, 7.47], [7.656, 3.997, 5.879], [1.279, 4.26, 9.86], [1.164, 9.407, 5.736], [3.706, 4.853, 8.07], [9.131, 0.048, 5.977], [4.791, 5.003, 9.32], [3.899, 6.18, 7.134], [8.015, 3.475, 10.327], [9.299, 10.493, 7.606], [8.453, 2.491, 11.539], [5.691, 0.258, 13.066], [1.783, 6.417, 15.448], [9.624, 7.906, 7.693], [10.019, 10.393, 11.116], [2.388, 6.999, 13.007], [6.282, 1.645, 13.68], [4.887, 10.12, 10.553], [0.422, 7.996, 5.328], [2.41, 0.421, 10.221], [6.47, 6.282, 11.093], [5.26, 6.414, 9.998], [3.931, 3.467, 7.238], [6.352, 2.299, 7.338], [4.395, 0.877, 6.427], [0.125, 0.099, 5.27], [2.744, 9.601, 5.477], [5.09, 6.942, 13.209], [2.016, 1.572, 11.389], [9.46, 7.758, 6.058], [0.696, 0.687, 11.854], [7.792, 2.586, 6.684], [8.871, 6.288, 5.837], [7.219, 2.363, 12.588], [7.685, 7.778, 13.03], [10.241, 7.234, 13.788], [8.246, 1.367, 5.695], [4.457, 10.447, 12.065], [8.867, 2.793, 7.895], [1.783, 2.738, 12.643], [2.251, 5.004, 8.769], [7.91, 5.144, 8.219], [1.349, 7.377, 14.216], [3.472, 9.816, 8.25], [9.576, 9.23, 12.138], [4.112, 4.44, 18.416], [4.407, 4.145, 16.47], [1.71, 9.829, 22.739], [0.62, 2.412, 18.494], [7.144, 4.207, 16.376], [5.129, 2.572, 14.382], [5.942, 9.449, 18.616], [6.952, 6.331, 22.742], [4.368, 1.257, 17.079], [7.012, 1.065, 17.578], [2.024, 8.079, 20.922], [9.767, 9.834, 22.689], [9.764, 6.338, 22.697], [1.54, 8.938, 14.66], [5.848, 3.208, 18.493], [5.805, 1.081, 22.31], [4.554, 4.588, 20.729], [8.396, 6.334, 21.22], [5.991, 8.892, 15.634], [4.907, 7.788, 18.622], [4.554, 1.081, 20.724], [7.28, 4.583, 20.926], [5.933, 2.587, 16.346], [7.279, 1.082, 20.926], [3.36, 6.366, 19.095], [4.51, 6.341, 22.687], [8.274, 8.171, 17.062], [3.701, 7.869, 17.042], [5.808, 4.583, 22.314], [5.34, 0.812, 18.775], [7.278, 8.083, 20.928], [7.531, 4.602, 18.304], [2.027, 1.081, 20.922], [9.807, 1.083, 20.736], [9.766, 2.832, 22.691], [6.953, 9.833, 22.742], [2.025, 4.585, 20.916], [3.142, 9.83, 21.206], [4.511, 9.834, 22.679], [2.227, 1.107, 18.137], [0.382, 9.943, 16.082], [0.562, 1.081, 22.317], [9.806, 4.585, 20.737], [5.804, 8.082, 22.314], [2.028, 4.7, 17.656], [0.562, 4.582, 22.318], [9.453, 4.722, 17.378], [0.56, 8.08, 22.32], [3.387, 10.166, 19.048], [1.709, 6.328, 22.74], [8.359, 6.323, 19.152], [1.709, 2.835, 22.733], [7.047, 1.222, 15.056], [5.794, 5.991, 18.202], [7.517, 9.849, 16.255], [3.145, 6.333, 21.209], [8.394, 9.833, 21.218], [4.512, 2.834, 22.678], [9.419, 1.12, 18.494], [6.953, 2.832, 22.738], [3.264, 2.705, 19.107], [9.358, 0.666, 16.551], [8.397, 2.832, 21.216], [9.522, 7.942, 18.552], [3.144, 2.834, 21.204], [8.715, 9.816, 19.146], [8.55, 2.958, 19.122], [9.807, 8.08, 20.736], [0.637, 10.382, 18.216], [1.966, 6.784, 17.407], [0.269, 4.427, 18.742], [4.554, 8.081, 20.726], [0.484, 8.171, 17.059], [0.559, 6.468, 18.882], [0.673, 4.485, 14.032], [3.874, 9.857, 15.252], [5.652, 6.269, 15.596], [7.063, 5.398, 13.706], [2.62, 3.277, 14.932], [9.103, 5.015, 14.937]]}, "run_times": ["melt and quench of 2 cells with the learned potential PET-MAD, 64 runs (152 atoms): 2,214 to 6,472 s each on 4 vCPUs (AMD EPYC, Intel Xeon).", "r²SCAN relaxation, 128 runs (152 atoms): 79 to 532 s each on 16 vCPUs (AMD EPYC, Intel Xeon).", "HSE06 single point, 4 runs (152 atoms): 392 to 471 s each on 16 vCPUs (AMD EPYC)."]}